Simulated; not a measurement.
{"formula": "C11H15ClN4", "space_group": "P2_1", "property": "Bader charges", "method": {"name": "r²SCAN+rVV10, with Bader's analysis of the density", "program": "our DFT code", "known_error": "In our tests on over 100 crystals, our DFT code's and VASP's mean charges of an element differed by 0.01 e in the median, and by about 0.3 e at most, in perchlorates, where our DFT code's match a calculation with all the electrons."}, "notes": ["Sites are numbered by element in the order of the structure's list, and are given only where an element's atoms differ by 0.05 e or more.", "A Bader charge is not an oxidation state: in a salt it's usually smaller, and in an alloy it also counts how the atoms share the space.", "Our own script averages the atoms' charges, and gives any maximum of the density on a bond between two like atoms of a non-metal or metalloid to those atoms.", "The remaining notes are on the crystal's structure and ground state.", "In a crystal of molecules, the gap in r²SCAN+rVV10 was typically 35 to 45% narrower than by G₀W₀ in our tests."], "values": {"mean_charges_e": {"C": 0.42, "H": 0.1, "N": -1.34, "Cl": -0.79}, "charges_of_unlike_sites_e": {"C1": 0.35, "C2": 0.09, "C3": 0.33, "C4": 1.05, "C5": 0.03, "C6": 0.95, "C7": 0.04, "C8": 0.39, "C9": 0.4, "C10": 0.07, "C11": 0.95, "H1": 0.11, "H2": 0.05, "H3": 0.05, "H4": 0.09, "H5": 0.07, "H6": 0.03, "H7": 0.08, "H8": 0.07, "H9": 0.09, "H10": 0.24, "H11": 0.05, "H12": 0.14, "H13": 0.09, "H14": 0.19, "H15": 0.15}, "mean_basin_volumes_Å3": {"C": 9.0, "H": 6.0, "N": 16.8, "Cl": 33.9}}, "structure": {"cell": {"a": 5.146, "b": 11.318, "c": 10.232, "beta": 98.73}, "sites": [["C", "2a", -0.0082, 0, 0.3758], ["C", "2a", 0.0128, 0.5546, 0.1697], ["C", "2a", 0.0106, 0.8478, 0.9255], ["C", "2a", 0.0505, 0.4396, 0.8595], ["C", "2a", 0.0368, 0.1327, 0.3737], ["C", "2a", 0.1086, 0.1376, 0.7505], ["C", "2a", 0.1304, 0.9354, 0.8391], ["C", "2a", 0.3043, 0.8289, 0.1443], ["C", "2a", 0.3012, 0.8711, 0.2685], ["C", "2a", 0.331, 0.1621, 0.3909], ["C", "2a", 0.3796, 0.2881, 0.3974], ["H", "2a", -0.0048, 0.0934, 0.9288], ["H", "2a", 0.0494, 0.6716, 0.5451], ["H", "2a", 0.0658, 0.669, 0.719], ["H", "2a", 0.0845, 0.7594, 0.9106], ["H", "2a", 0.0988, 0.9602, 0.4652], ["H", "2a", 0.1191, 0.8973, 0.7404], ["H", "2a", 0.2034, 0.3453, 0.0967], ["H", "2a", 0.2163, 0.4807, 0.6273], ["H", "2a", 0.2192, 0.5438, 0.2136], ["H", "2a", 0.2311, 0.4884, 0.8925], ["H", "2a", 0.338, 0.9488, 0.8778], ["H", "2a", 0.4164, 0.1289, 0.3057], ["H", "2a", 0.4323, 0.1222, 0.4822], ["H", "2a", 0.4363, 0.7698, 0.1035], ["H", "2a", 0.4316, 0.8555, 0.3592], ["N", "2a", 0.0828, 0.8722, 0.0668], ["N", "2a", 0.0796, 0.9397, 0.2637], ["N", "2a", 0.2077, 0.2017, 0.6853], ["N", "2a", 0.4176, 0.3888, 0.4025], ["Cl", "2a", 0.4725, 0.1365, 0.075]], "relaxed_in": "r²SCAN+rVV10", "starting_structure": "a measured one from the Crystallography Open Database"}, "ground_state": {"method": "r²SCAN+rVV10", "program": "our DFT code", "energy_above_hull_meV_per_atom": 210, "magnetic_order": "none"}, "notes_on_the_results": {"notes": ["The remaining notes are on the crystal's structure and ground state.", "Its volume ends 7% smaller than in the measured structure from which it began. The calculation leaves out thermal and zero-point expansion."]}, "run_times": {"this_property": ["Our DFT code, r²SCAN+rVV10 single point with Bader charges (62 atoms, 72 k-points): 23 s on 16 vCPUs (AMD EPYC)."]}}